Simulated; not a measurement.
{"material": "amorphous SiO₂/largely crystalline HfO₂ with an oxide layer of 75% Ce and 25% Dy", "family": "dipole layers between amorphous silica and largely crystalline hafnia", "design": {"dopant": "Ce", "codopant": "Dy", "share": 25}, "added_cations_1e14_per_cm2": {"Ce": 5.44, "Dy": 1.81}, "method": "Learned potentials made this structure. NEP89 quenched the two films, and PET-MAD relaxed them, and then, with every mass set to 25 u, melted the middle of the stack at 5000 K, held it at 3200 K for 4.5 ps, cooled it to 1400 K in 9 ps and then to 100 K, and relaxed it. r²SCAN in our DFT code at 500 eV (PAW, Γ point, dipole correction) then relaxed it for up to 12 steps, towards 0.12 eV/Å. Atoms tagged 0 stayed where the potentials put them, and those tagged 2 moved as one body. The undoped stacks' and crystalline oxides' values were calculated beforehand in our DFT code, with the same PAW files. A threshold shift is the vacuum step of a blank, which is the same stack with a layer of HfO₂, less this stack's. The learned potential is poor for open 4f shells, so it melted Y in place of Dy, and only the DFT relaxation tells the two apart. There Dy is trivalent, with its 4f electrons held in the core, so their levels are left out of the gap.", "check_against_measurements": "This method missed its check: for six elements, differences between mean shifts were 0.32 V off, where 0.25 was allowed and predicting no change gives 0.44. That supports a large change's direction, and not its size. The other quantities are unchecked. No measured shift was compared for Ce. Measured with Dy alone, in other stacks: about −0.25 V from a 1 nm cap, of which an unknown share reached the interface (Van Elshocht et al., Journal of Vacuum Science and Technology B 27, 209, 2009).", "limits": "There is no silicon channel, gate metal or fixed charge, and the layer was put at the interface by hand. The potentials have no explicit long-range electrostatics. PET-MAD's energies favour large dipoles more than r²SCAN's do, so it probably exaggerates differences between layers. The slab's free faces can set its gap. The melt's height is fixed by an assumed volume for each oxide, which the added thickness mostly repeats.", "note": "This is one small glass. Its step scatters from glass to glass by 0.6 to 1.2 V, depending on the layer, so only the mean of many is a prediction. A state's shares are as our DFT code divides it among the atoms, and another division would give other shares.", "caution": "Some of these results are doubtful; see the notes after them.", "zero_of_the_shifts": "The blank only adds HfO₂ to HfO₂, which should shift nothing, yet its vacuum step lies 0.26 ± 0.05 V from that of the stack with no layer, for an unknown cause. So the zero of these shifts is unsure by about that much, and those from the blank were mostly more negative than the measured ones.", "threshold_shift_of_all_cells_V": {"mean": -0.391, "standard_error": 0.057, "cells": 126, "mean_from_the_stack_with_no_layer": -0.13}, "r2SCAN": {"vacuum_step_hafnia_less_silica_eV": -0.471, "slab_gap_eV": 1.223, "highest_filled_state_shares": {"Si": 0.0, "O": 0.95, "Hf": 0.04, "Ce": 0.0, "Dy": 0.0}, "lowest_empty_state_shares": {"Si": 0.0, "O": 0.03, "Hf": 0.0, "Ce": 0.97, "Dy": 0.0}, "threshold_shift_V": -1.361, "largest_force_left_eV_per_angstrom": 0.573, "dopants": {"Ce": {"effective_coordination_number": 5.02, "oxygen_bond_angstrom": 2.209, "share_of_its_oxygens_on_Si": 0.32, "share_of_its_oxygens_on_Hf": 0.64}, "Dy": {"effective_coordination_number": 6.72, "oxygen_bond_angstrom": 2.307, "share_of_its_oxygens_on_Si": 0.23, "share_of_its_oxygens_on_Hf": 0.85}}, "Si_O_Si_bridges": 42, "oxygens_on_one_Si": 12, "O_O_bonds": 0}, "structure_from_the_learned_potentials": {"cell_angstrom": [10.5, 10.5, 30.0], "elements": "Si O O O O Si O Si O O O O O O O O Si O O O O Si Si O Si Si Si Si O O O O O O O O O Si O O O Si Si O O O Si O Si Si Si Si O O Si O O O O O O O Si Si O O Si Si O Si O O Hf O O O Hf O O Hf O Hf Hf Hf O O O Hf Hf Hf O O O O O O O O O O O Hf O Hf Hf O O O Hf Hf O Hf O Hf O O O O O Hf Hf O O O O O Hf O O O O Hf Hf O Hf O O O O O O O Hf Hf O O Ce O O Ce O O Ce O O Ce Dy O O O O O O Dy Ce O Ce", "tags": "11111001100110100000000001110111011111111100100110011011011010110000000121211111112121121212121212212222112111111121222221222111221221112222122211111111111111111111111", "positions_angstrom": [[2.628, 9.562, 11.128], [6.885, 4.11, 11.598], [8.31, 6.47, 11.449], [2.744, 7.944, 11.089], [4.055, 10.304, 10.755], [8.188, 0.898, 7.097], [1.486, 5.811, 5.448], [9.528, 9.984, 13.591], [0.219, 7.45, 11.198], [5.612, 6.841, 7.444], [10.018, 4.666, 8.707], [8.973, 2.656, 11.53], [8.764, 9.617, 17.066], [2.063, 1.444, 8.068], [8.748, 9.032, 10.616], [3.98, 1.221, 6.119], [5.26, 0.381, 6.69], [0.76, 6.857, 7.763], [5.217, 0.581, 8.291], [10.128, 4.132, 6.201], [8.543, 2.496, 7.424], [6.962, 6.324, 8.243], [1.515, 7.2, 6.357], [6.756, 0.891, 6.285], [4.861, 9.972, 9.399], [1.672, 6.734, 11.318], [10.343, 1.828, 11.62], [5.989, 6.481, 14.036], [9.312, 0.175, 6.123], [8.165, 0.003, 14.298], [3.647, 2.417, 16.708], [6.188, 4.322, 18.888], [3.102, 7.544, 6.571], [2.467, 8.05, 14.898], [4.911, 0.985, 15.122], [2.082, 10.1, 12.535], [6.277, 9.442, 10.034], [9.224, 7.797, 11.554], [1.657, 10.102, 9.994], [0.174, 1.623, 10.011], [6.475, 5.748, 9.694], [7.52, 2.761, 12.226], [1.259, 4.335, 6.161], [4.125, 8.691, 8.706], [1.646, 5.705, 10.029], [7.865, 5.227, 7.378], [2.407, 1.551, 6.438], [7.779, 2.991, 13.808], [1.539, 2.795, 14.053], [0.943, 5.465, 8.584], [9.067, 4.085, 7.456], [7.73, 9.159, 9.381], [6.596, 1.448, 12.089], [0.387, 9.993, 7.987], [7.151, 3.83, 15.037], [9.148, 8.454, 13.053], [1.448, 0.438, 5.742], [10.014, 0.424, 12.382], [1.094, 1.468, 14.876], [7.754, 7.709, 8.676], [3.208, 2.776, 14.036], [8.077, 10.421, 8.442], [6.887, 5.683, 11.275], [4.292, 2.535, 15.222], [0.643, 8.482, 5.804], [5.111, 9.277, 6.366], [0.287, 9.986, 6.364], [4.492, 8.036, 7.249], [2.027, 2.975, 5.704], [0.948, 0.635, 8.988], [1.867, 4.512, 7.664], [7.15, 5.419, 14.597], [8.421, 9.705, 23.014], [8.229, 7.976, 19.147], [4.54, 9.698, 24.5], [5.565, 3.508, 15.193], [10.047, 0.934, 20.365], [8.649, 1.118, 18.77], [8.628, 9.85, 20.777], [2.158, 6.164, 19.071], [3.246, 9.746, 16.822], [4.789, 7.928, 20.503], [0.586, 0.944, 24.11], [4.732, 0.56, 17.198], [7.306, 0.956, 22.73], [8.687, 2.685, 20.899], [8.483, 6.348, 17.105], [5.837, 0.951, 24.124], [7.41, 6.047, 18.933], [3.178, 6.189, 23.019], [3.473, 9.695, 20.915], [1.731, 9.691, 24.538], [0.241, 2.664, 17.098], [4.54, 6.193, 24.501], [5.962, 6.319, 20.435], [1.732, 6.189, 24.538], [0.765, 7.842, 18.76], [6.985, 6.205, 24.552], [1.735, 2.69, 24.537], [8.688, 6.117, 20.812], [4.59, 4.449, 22.536], [0.588, 7.942, 24.115], [4.586, 0.946, 22.538], [0.587, 4.442, 24.114], [1.896, 6.135, 14.805], [5.91, 9.597, 20.16], [4.543, 2.701, 24.493], [10.496, 9.652, 14.861], [7.386, 2.766, 19.317], [9.918, 7.905, 20.383], [0.785, 4.742, 18.557], [4.785, 1.013, 20.472], [8.735, 4.353, 18.873], [10.133, 4.468, 20.391], [9.833, 0.956, 22.527], [6.014, 2.656, 20.784], [9.837, 7.95, 22.531], [4.59, 7.941, 22.542], [9.79, 9.705, 24.485], [5.837, 4.451, 24.126], [8.423, 6.205, 23.019], [0.004, 6.517, 15.365], [7.308, 7.953, 22.734], [6.986, 2.703, 24.546], [6.983, 9.703, 24.543], [5.983, 9.497, 17.309], [4.757, 4.435, 20.399], [6.1, 1.239, 18.647], [2.059, 0.942, 22.722], [9.792, 6.2, 24.492], [0.667, 2.677, 20.312], [8.421, 2.706, 23.015], [3.176, 9.692, 23.021], [0.724, 6.193, 20.636], [7.467, 9.826, 18.784], [3.424, 6.207, 20.888], [9.835, 4.453, 22.53], [2.064, 7.94, 22.729], [7.308, 4.458, 22.735], [2.06, 4.441, 22.724], [5.889, 6.756, 17.708], [9.794, 2.701, 24.487], [5.839, 7.949, 24.128], [3.176, 2.693, 23.016], [0.962, 2.629, 12.506], [4.544, 6.254, 14.722], [8.748, 7.837, 15.697], [0.626, 9.667, 20.658], [3.558, 7.815, 18.873], [9.814, 1.0, 16.556], [3.383, 4.515, 18.965], [8.109, 3.444, 16.273], [4.423, 7.544, 16.629], [5.918, 6.386, 12.388], [6.633, 7.908, 14.559], [2.44, 10.036, 14.583], [2.076, 2.767, 18.548], [1.123, 4.152, 14.838], [4.439, 9.37, 13.555], [0.716, 0.638, 18.498], [2.59, 6.217, 16.843], [3.529, 0.906, 18.866], [1.874, 6.077, 12.766], [9.95, 4.691, 16.74], [2.075, 9.582, 19.023], [3.51, 2.659, 20.867], [6.135, 10.201, 13.316]]}, "structure_after_r2SCAN": {"cell_angstrom": [10.5, 10.5, 30.0], "elements": "Si O O O O Si O Si O O O O O O O O Si O O O O Si Si O Si Si Si Si O O O O O O O O O Si O O O Si Si O O O Si O Si Si Si Si O O Si O O O O O O O Si Si O O Si Si O Si O O Hf O O O Hf O O Hf O Hf Hf Hf O O O Hf Hf Hf O O O O O O O O O O O Hf O Hf Hf O O O Hf Hf O Hf O Hf O O O O O Hf Hf O O O O O Hf O O O O Hf Hf O Hf O O O O O O O Hf Hf O O Ce O O Ce O O Ce O O Ce Dy O O O O O O Dy Ce O Ce", "tags": "11111001100110100000000001110111011111111100100110011011011010110000000121211111112121121212121212212222112111111121222221222111221221112222122211111111111111111111111", "positions_angstrom": [[2.607, 9.633, 11.144], [6.673, 4.14, 11.571], [8.155, 6.465, 11.448], [2.599, 8.026, 11.237], [4.104, 10.23, 10.793], [8.188, 0.898, 7.097], [1.486, 5.811, 5.448], [9.096, 10.074, 13.406], [0.107, 7.354, 11.354], [5.612, 6.841, 7.444], [10.018, 4.666, 8.707], [8.418, 2.255, 11.257], [8.026, 10.103, 16.676], [2.063, 1.444, 8.068], [8.782, 8.994, 10.572], [3.98, 1.221, 6.119], [5.26, 0.381, 6.69], [0.76, 6.857, 7.763], [5.217, 0.581, 8.291], [10.128, 4.132, 6.201], [8.543, 2.496, 7.424], [6.962, 6.324, 8.243], [1.515, 7.2, 6.357], [6.756, 0.891, 6.285], [4.861, 9.972, 9.399], [1.598, 6.724, 11.361], [9.961, 1.798, 11.43], [5.845, 6.57, 13.899], [9.312, 0.175, 6.123], [7.647, 0.132, 13.826], [3.212, 2.864, 16.31], [5.563, 4.745, 18.41], [3.102, 7.544, 6.571], [1.647, 8.236, 14.342], [4.093, 1.272, 14.64], [2.302, 10.51, 12.441], [6.285, 9.442, 10.016], [9.108, 7.76, 11.569], [1.676, 10.13, 9.98], [0.01, 1.582, 9.898], [6.402, 5.739, 9.644], [7.099, 2.667, 12.099], [1.259, 4.335, 6.161], [4.125, 8.691, 8.706], [1.632, 5.778, 10.015], [7.865, 5.227, 7.378], [2.407, 1.551, 6.438], [7.517, 2.892, 13.665], [0.913, 3.141, 13.785], [0.943, 5.465, 8.584], [9.067, 4.085, 7.456], [7.74, 9.156, 9.369], [5.932, 1.559, 12.023], [0.387, 9.993, 7.987], [6.707, 3.826, 14.725], [8.95, 8.474, 13.019], [1.448, 0.438, 5.742], [9.933, 0.384, 12.279], [0.632, 1.778, 14.63], [7.754, 7.709, 8.676], [2.559, 3.342, 13.723], [8.077, 10.421, 8.442], [6.721, 5.706, 11.236], [3.703, 2.893, 14.762], [0.643, 8.482, 5.804], [5.111, 9.277, 6.366], [0.287, 9.986, 6.364], [4.492, 8.036, 7.249], [2.027, 2.975, 5.704], [0.948, 0.635, 8.988], [1.867, 4.512, 7.664], [6.95, 5.389, 14.309], [7.792, 10.038, 22.532], [7.787, 8.335, 18.584], [3.912, 10.031, 24.019], [5.114, 3.636, 14.568], [9.402, 1.286, 19.92], [7.999, 1.468, 18.367], [7.967, 10.189, 20.294], [1.552, 6.506, 18.634], [2.638, 10.032, 16.468], [4.236, 8.171, 19.912], [-0.042, 1.277, 23.63], [4.104, 0.939, 16.775], [6.677, 1.289, 22.249], [8.051, 3.032, 20.414], [7.609, 6.553, 16.741], [5.209, 1.284, 23.643], [6.769, 6.44, 18.689], [2.55, 6.522, 22.538], [2.849, 10.032, 20.418], [1.103, 10.024, 24.057], [-0.352, 3.022, 16.744], [3.912, 6.526, 24.02], [5.376, 6.516, 20.261], [1.104, 6.522, 24.057], [0.134, 8.171, 18.266], [6.357, 6.538, 24.071], [1.107, 3.023, 24.056], [8.084, 6.497, 20.357], [3.962, 4.782, 22.055], [-0.04, 8.275, 23.634], [3.958, 1.279, 22.058], [-0.041, 4.775, 23.633], [1.278, 6.319, 14.664], [5.275, 9.978, 19.751], [3.915, 3.034, 24.012], [9.928, 9.964, 14.823], [6.749, 3.136, 18.804], [9.367, 8.242, 19.922], [0.158, 5.102, 18.096], [4.153, 1.339, 20.018], [8.12, 4.709, 18.479], [9.53, 4.792, 19.956], [9.205, 1.289, 22.046], [5.381, 3.006, 20.271], [9.209, 8.283, 22.05], [3.962, 8.274, 22.06], [9.162, 10.038, 24.004], [5.208, 4.784, 23.645], [7.795, 6.538, 22.538], [-0.565, 6.772, 15.334], [6.68, 8.286, 22.253], [6.358, 3.036, 24.065], [6.354, 10.036, 24.062], [5.354, 9.883, 16.747], [4.146, 4.759, 19.957], [5.474, 1.566, 18.177], [1.431, 1.274, 22.242], [9.163, 6.532, 24.011], [0.048, 3.019, 19.867], [7.793, 3.039, 22.534], [2.548, 10.025, 22.54], [0.124, 6.532, 20.195], [6.836, 10.164, 18.441], [2.815, 6.564, 20.378], [9.206, 4.786, 22.049], [1.435, 8.273, 22.248], [6.68, 4.791, 22.254], [1.431, 4.774, 22.243], [5.251, 7.642, 18.039], [9.165, 3.034, 24.006], [5.211, 8.282, 23.647], [2.548, 3.026, 22.535], [0.342, 2.889, 12.259], [4.478, 6.45, 14.748], [8.305, 8.169, 15.692], [-0.019, 10.004, 20.226], [2.822, 8.176, 18.399], [9.157, 1.396, 16.235], [2.757, 4.848, 18.521], [7.4, 3.418, 16.129], [4.008, 7.984, 16.261], [5.685, 6.458, 12.254], [6.525, 7.999, 14.298], [1.757, 10.265, 14.45], [1.475, 3.11, 18.165], [0.294, 4.436, 14.534], [4.129, 9.241, 14.205], [0.048, 0.967, 18.065], [2.187, 6.526, 16.435], [2.893, 1.267, 18.398], [1.85, 5.966, 12.728], [9.196, 4.956, 16.425], [1.463, 9.93, 18.625], [2.858, 2.983, 20.38], [5.473, 10.316, 13.286]]}, "notes_on_the_results": {"known_limit": "Where our DFT code holds a lanthanide's 4f shell in the core, it uses pslibrary's PAW files with an added f projector. That projector was set by agreement with VASP, so a repeat in VASP isn't wholly independent. "}, "run_times": ["melt and quench of 2 cells with the learned potential PET-MAD, 64 runs (167 atoms): 2,269 to 6,037 s each on 4 vCPUs (AMD EPYC, Intel Xeon).", "r²SCAN relaxation in our DFT code, 127 runs (167 atoms): 453 to 4,989 s each on 16 vCPUs (AMD EPYC, Intel Xeon).", "HSE06 single point in our DFT code, 4 runs (167 atoms): 740 to 1,771 s each on 16 vCPUs (Intel Xeon).", "r²SCAN relaxation in our DFT code, with no result as it passed its time limit: 21,604 s on 16 vCPUs (Intel Xeon)."]}